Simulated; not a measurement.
{"formula": "Ba3ScSn2O9", "space_group": "P-3m1", "property": "band gap", "method": {"name": "HSE06, without phonons or spin–orbit coupling", "program": "dft", "known_error": "In our tests HSE06 and r²SCAN disagreed on which magnets are half-metals, as on Co₂MnSi and Co₂FeSi, and we have no test of one spin's gap against measurement."}, "notes": ["HSE06 exaggerates a metal's splitting of the spins, and can make a half-metal of one that really has no such gap, or no moments.", "The calculation keeps the crystal's symmetry, so it could miss a gap that needs orbitals or charges to order, or atoms to pair.", "The remaining notes are on the crystal's structure and ground state.", "r²SCAN can give a metal moments that are too large, or that the real one lacks, and can choose the wrong order."], "caution": "The crystal's structure or ground state is in some doubt; see the notes after the results.", "structure": {"cell": {"a": 5.869, "c": 7.194}, "sites": [["Ba", "1a", 0, 0, 0], ["Ba", "2d", "1/3", "2/3", 0.3361], ["Sc", "1b", 0, 0, 0.5], ["Sn", "2d", "1/3", "2/3", 0.8329], ["O", "3e", 0.5, 0, 0], ["O", "6i", 0.1681, 0.8319, 0.6693]], "relaxed_in": "r²SCAN", "starting_structure": "a calculated one from the Alexandria database"}, "values": {"band_gap_eV": 0.0, "gap_of_one_spin_eV": 4.73, "sizes_of_the_largest_moments_within_atomic_spheres_μB": {"O": 0.14}}, "ground_state": {"method": "r²SCAN", "program": "dft", "energy_above_hull_meV_per_atom": 14, "band_gap_eV": 0.0, "band_gap_with_spin_orbit_eV": 0.0, "magnetic_order": "ferromagnetic", "kind_of_order_is_decided_in_this_method": false}, "notes_on_the_results": {"notes": ["It is a half-metal in HSE06: the majority spin has a gap of 4.73 eV, with the Fermi level about 0.4 eV above the gap's lower edge.", "In r²SCAN it is a half-metal too.", "The remaining notes are on the crystal's structure and ground state.", "The magnetic order is undecided, since the lowest states are too close to rank with confidence.", "The ground state's Fermi level lies about 0.2 eV below a gap of about 3.4 eV, with 1 hole between them for every 15 atoms. The crystal's carriers and moments are those of holes in its anions' p bands. A functional without exact exchange spreads such holes too far, and so can a hybrid on the same symmetric structure. A real crystal would probably trap them, on single anions or in bonds between two, and not be a magnetic metal."]}, "run_times": {"this_property": ["HSE06 single point with band energies (15 atoms, 100 k-points, bands at 6 k-points, spin-polarised): 77 s on 16 vCPUs (AMD EPYC)."]}}